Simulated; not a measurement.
{"material": "Pd(111) on ZrO₂(210) (polar orthorhombic hafnia structure)", "family": "metal films on oxides and halides", "design": {"metal": "Pd(111)", "substrate": "o-ZrO2(210)"}, "interface": "Pd(111) on ZrO₂(210) (polar orthorhombic hafnia structure)", "metal_structure": "fcc", "model": "A clean film on a clean face, at 0 K. It is strained to a common cell with at least six of its atoms to a layer, and never to a smaller one or a multiple of that, even where the two lattices match, so it usually meets the face at many different sites. The work of adhesion is the work to part them, or twice the metal's surface energy if that is less. The contact angle follows from it by the Young–Dupré equation.", "method": "r²SCAN+rVV10 with PAW at 450 eV, in the DFT code. The learned potential PET-MAD searched for the face's reconstruction and the film's placing, and DFT relaxed the lowest that it found, with the ceramic's lower half held and the film's outer layers rigid. There is no dipole correction. Each material's crystal and surface energy, and an insulator's band edges, were calculated once beforehand, and aren't among this design's timed runs.", "check_against_measurements": {"summary": "The work of adhesion was compared with published wetting, mostly read at second hand (Harding 1970, Ogino 1973, Li 1992, Gladkikh 2015, and others). Nearly all is of liquid drops, whose works were divided by 0.78, the median ratio of the liquids' measured tensions to the calculated surface energies. On 46 pairs, changes were 0.73 J/m² off, against 0.84 for predicting none, but changes of substrate alone were no better than predicting none, and Fe, Co and Ni on silica came out about 1 J/m² too low. So the least change is supported only for a change of metal. A single contact angle, fitted to all pairs, does better, at 0.60. Pairs that reacted in the laboratory were left out, though some are allowed here, such as Ti on MgO. The angle was not scored, and the height and the barrier are unchecked. Three pairs that were found later, on Y₂O₃ and BaTiO₃, were missed by 0.4 to 0.6 J/m², and leave those figures nearly as they are. Only 16 of the listed crystals were compared, so the rest are unchecked, as are films of Sb, Bi and compounds.", "properties": {"work of adhesion": {"bar": "missed, with an error in a change of 0.73 J/m² where at most 0.45 was allowed, and 73% of signs right where 80% were needed", "least_change_taken_as_resolved": "0.8 J/m²"}}, "failed": {"a work of adhesion's change between two substrates": "an error in a change of 0.68 J/m², against a bar of 0.45 and 0.60 for predicting no change"}}, "known_limit": "The work to part is the strained film's, while the metal's surface energy is the unstrained one. The contact angle, the cap on the work of adhesion and any interface energy therefore mix the two, and may be biased where the strain changes the film's area by over 5%, as it does in this cell. The size of that bias wasn't calculated.", "work_of_adhesion_J_per_m2": 1.42, "work_to_part_J_per_m2": 1.42, "work_to_part_before_sides_relax_J_per_m2": 1.72, "work_to_part_by_PET_MAD_J_per_m2": 1.03, "given_back_as_sides_relax_J_per_m2": {"film": 0.04, "ceramic": 0.27}, "contact_angle_degrees": 104, "metal_surface_energy_J_per_m2": 1.89, "ceramic_surface_energy_mean_of_both_faces_J_per_m2": 1.75, "first_layer_above_highest_ceramic_atom_angstrom": 1.91, "first_layer_to_nearest_ceramic_atom": {"Pd–O": {"least_angstrom": 2.01, "mean_angstrom": 2.74, "film_atoms": 8, "film_atoms_near_the_least": 3, "near_means_within_angstrom": 0.35}, "Pd–Zr": {"least_angstrom": 2.73, "mean_angstrom": 3.11, "film_atoms": 8, "film_atoms_near_the_least": 5, "near_means_within_angstrom": 0.35}}, "in_the_top_angstrom_of_a_cell_of_the_bare_face": "4 O and 2 Zr", "area_angstrom2": 58.0, "film_principal_strains": [0.0667, 0.0369], "angle_as_laid_between_film_shortest_in_plane_bond_and_face_shortest_repeat_degrees": 29.3, "k_mesh": [5, 2, 1], "electron_barrier_with_HSE06_edges_eV": 2.77, "ceramic_HSE06_gap_on_its_mesh_eV": 5.52, "barrier_range_over_the_middle_atoms_eV": 0.96, "barrier_definition": "The bulk's HSE06 conduction edge, lined up on the electrostatic potential at the slab's middle atoms, less the slab's r²SCAN+rVV10 Fermi level. The range is the span of those atoms' line-ups. That span is between single sites of a thin, relaxed slab, and isn't the mean's error. In 173 test designs the innermost atoms alone moved the mean by at most about 0.25 eV.", "bulk_HSE06_and_r2SCAN_edges_seconds_on_16_CPUs": 137, "crystals": ["ZrO₂ is indexed in Pca21, with a = 5.271 Å, b = 5.061 Å, c = 5.084 Å, as DFT relaxed it. It started from the Materials Project's entry mp-556605, which PET-MAD relaxed first."], "structure_relaxed_by_PET_MAD": {"cell_angstrom": [[0.0, 5.084, 0.0], [-11.413, 0.0, 0.0], [0.0, 0.0, 28.262]], "elements": ["O", "Zr", "Zr", "O", "O", "O", "O", "O", "O", "Zr", "Zr", "O", "O", "Zr", "Zr", "O", "O", "O", "O", "O", "O", "Zr", "Zr", "O", "O", "Zr", "Zr", "O", "O", "O", "O", "O", "O", "Zr", "Zr", "O", "O", "Zr", "Zr", "O", "O", "O", "O", "O", "O", "Zr", "Zr", "O", "Pd", "Pd", "Pd", "Pd", "Pd", "Pd", "Pd", "Pd", "Pd", "Pd", "Pd", "Pd", "Pd", "Pd", "Pd", "Pd", "Pd", "Pd", "Pd", "Pd", "Pd", "Pd", "Pd", "Pd", "Pd", "Pd", "Pd", "Pd", "Pd", "Pd", "Pd", "Pd"], "positions_angstrom": [[-1.14, 0.905, 5.537], [-11.19, 2.089, 6.309], [-5.427, 0.148, 6.143], [-6.975, 1.186, 5.5], [-3.834, 1.357, 6.306], [-3.708, 3.948, 6.546], [-9.582, 0.937, 6.485], [-9.53, 3.463, 6.622], [-6.193, 3.498, 6.89], [-7.883, 2.297, 6.917], [-2.206, 0.11, 7.046], [-0.918, 3.475, 7.254], [-5.745, 0.954, 7.963], [-4.341, 2.63, 7.973], [-9.827, 4.919, 8.22], [-0.275, 0.998, 8.043], [-8.247, 1.211, 8.626], [-8.144, 3.771, 8.846], [-2.832, 1.285, 8.72], [-2.765, 3.809, 9.026], [-10.61, 3.28, 9.332], [-1.084, 2.549, 9.271], [-6.64, 0.007, 9.559], [-5.507, 3.253, 9.575], [-10.076, 0.724, 10.307], [-8.914, 2.489, 10.364], [-3.008, 0.043, 10.617], [-4.899, 0.773, 10.576], [-1.338, 1.277, 10.882], [-1.252, 3.832, 11.188], [-7.369, 1.222, 11.083], [-7.278, 3.754, 11.311], [-3.795, 3.552, 11.861], [-5.622, 2.464, 11.672], [-11.124, 0.013, 11.93], [-9.876, 3.362, 11.952], [-3.148, 0.918, 12.658], [-1.888, 2.607, 12.783], [-7.545, 4.935, 12.954], [-9.343, 0.844, 13.001], [-5.933, 1.042, 13.253], [-5.886, 3.597, 13.455], [-0.416, 1.33, 13.318], [-0.302, 3.828, 13.721], [-8.45, 3.609, 14.251], [-10.146, 2.534, 13.878], [-4.328, 4.793, 13.76], [-2.992, 3.329, 14.322], [-2.9, 3.749, 16.288], [-1.446, 1.231, 16.201], [-5.751, 3.726, 16.204], [-4.329, 1.165, 16.218], [-8.57, 3.77, 16.261], [-7.167, 1.196, 16.225], [-11.502, 3.798, 16.112], [-10.028, 1.194, 16.297], [-2.893, 0.306, 18.374], [-1.455, 2.85, 18.387], [-5.746, 0.301, 18.381], [-4.336, 2.856, 18.404], [-8.589, 0.311, 18.402], [-7.188, 2.844, 18.405], [-11.477, 0.307, 18.388], [-10.055, 2.9, 18.369], [-2.902, 1.985, 20.515], [-1.475, -0.557, 20.515], [-5.755, 1.985, 20.515], [-4.328, -0.557, 20.515], [-8.608, 1.985, 20.515], [-7.182, -0.557, 20.515], [-11.461, 1.985, 20.515], [-10.035, -0.557, 20.515], [-2.902, 3.68, 22.762], [-1.475, 1.137, 22.762], [-5.755, 3.68, 22.762], [-4.328, 1.137, 22.762], [-8.608, 3.68, 22.762], [-7.181, 1.137, 22.762], [-11.461, 3.68, 22.762], [-10.035, 1.137, 22.762]]}, "structure_relaxed_by_DFT": {"cell_angstrom": [[0.0, 5.084, 0.0], [-11.413, 0.0, 0.0], [0.0, 0.0, 28.262]], "elements": ["O", "Zr", "Zr", "O", "O", "O", "O", "O", "O", "Zr", "Zr", "O", "O", "Zr", "Zr", "O", "O", "O", "O", "O", "O", "Zr", "Zr", "O", "O", "Zr", "Zr", "O", "O", "O", "O", "O", "O", "Zr", "Zr", "O", "O", "Zr", "Zr", "O", "O", "O", "O", "O", "O", "Zr", "Zr", "O", "Pd", "Pd", "Pd", "Pd", "Pd", "Pd", "Pd", "Pd", "Pd", "Pd", "Pd", "Pd", "Pd", "Pd", "Pd", "Pd", "Pd", "Pd", "Pd", "Pd", "Pd", "Pd", "Pd", "Pd", "Pd", "Pd", "Pd", "Pd", "Pd", "Pd", "Pd", "Pd"], "positions_angstrom": [[-1.14, 0.905, 5.537], [-11.19, 2.089, 6.309], [-5.427, 0.148, 6.143], [-6.975, 1.186, 5.5], [-3.834, 1.357, 6.306], [-3.708, 3.948, 6.546], [-9.582, 0.937, 6.485], [-9.53, 3.463, 6.622], [-6.193, 3.498, 6.89], [-7.883, 2.297, 6.917], [-2.206, 0.11, 7.046], [-0.918, 3.475, 7.254], [-5.745, 0.954, 7.963], [-4.341, 2.63, 7.973], [-9.827, 4.919, 8.22], [-0.275, 0.998, 8.043], [-8.247, 1.211, 8.626], [-8.144, 3.771, 8.846], [-2.832, 1.285, 8.72], [-2.765, 3.809, 9.026], [-10.61, 3.28, 9.332], [-1.084, 2.549, 9.271], [-6.64, 0.007, 9.559], [-5.507, 3.253, 9.575], [-10.078, 0.72, 10.296], [-8.913, 2.488, 10.359], [-3.004, 0.047, 10.614], [-4.901, 0.77, 10.57], [-1.335, 1.28, 10.881], [-1.244, 3.835, 11.182], [-7.369, 1.226, 11.08], [-7.278, 3.761, 11.302], [-3.789, 3.552, 11.837], [-5.616, 2.468, 11.665], [-11.112, 0.009, 11.926], [-9.885, 3.35, 11.938], [-3.16, 0.935, 12.637], [-1.885, 2.603, 12.763], [-7.538, 4.936, 12.945], [-9.344, 0.836, 12.984], [-5.928, 1.054, 13.243], [-5.876, 3.606, 13.442], [-0.417, 1.323, 13.31], [-0.285, 3.826, 13.725], [-8.443, 3.596, 14.199], [-10.139, 2.517, 13.878], [-4.325, 4.806, 13.753], [-2.972, 3.356, 14.279], [-2.904, 3.76, 16.248], [-1.441, 1.254, 16.196], [-5.744, 3.736, 16.161], [-4.321, 1.163, 16.191], [-8.552, 3.801, 16.21], [-7.161, 1.22, 16.193], [-11.516, 3.837, 16.055], [-10.017, 1.223, 16.283], [-2.884, 0.296, 18.341], [-1.45, 2.867, 18.347], [-5.748, 0.291, 18.342], [-4.334, 2.855, 18.361], [-8.577, 0.299, 18.362], [-7.186, 2.855, 18.362], [-11.47, 0.293, 18.351], [-10.053, 2.922, 18.326], [-2.898, 1.962, 20.453], [-1.471, -0.58, 20.453], [-5.751, 1.962, 20.453], [-4.324, -0.58, 20.453], [-8.604, 1.962, 20.453], [-7.178, -0.58, 20.453], [-11.457, 1.962, 20.453], [-10.031, -0.58, 20.453], [-2.898, 3.657, 22.699], [-1.471, 1.115, 22.699], [-5.751, 3.657, 22.699], [-4.324, 1.115, 22.699], [-8.604, 3.657, 22.699], [-7.178, 1.115, 22.699], [-11.457, 3.657, 22.699], [-10.031, 1.115, 22.699]]}, "run_times": ["search of a film's placings with PET-MAD (80 atoms): 52 s on 16 vCPUs (Intel Xeon).", "r²SCAN+rVV10 relaxation of a slab, 5 runs (32 to 80 atoms): 53 to 122 s each on 16 vCPUs (AMD EPYC, Intel Xeon).", "r²SCAN+rVV10 levels of a slab (80 atoms): 119 s on 16 vCPUs (Intel Xeon)."]}